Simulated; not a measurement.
{"material": "amorphous Zn₄₇Sn₃₇Ga₁₆ oxide", "family": "amorphous oxide semiconductors", "design": {"base": "Zn", "second": "Sn", "second_percent": 37, "third": "Ga", "third_percent": 16, "fourth": null, "fourth_percent": 0}, "nominal_atomic_percent": {"Ga": 6.53, "O": 59.18, "Sn": 15.1, "Zn": 19.18}, "method": "One cell of this glass, which learned potentials quenched from the melt and DFT then relaxed. One cell's values scatter about the glass's. Springs kept the hot anions from pairing. So fast a quench leaves more disorder than a real glass has, and the composition may really crystallise or unmix. VASP then calculated the cells in r²SCAN+rVV10 at one k-point, without spin. A cell counts as relaxed if no force is over 0.15 eV/Å. A learned potential proposes how the ions follow a strain or a field, and directions in which it slides are pinned. That can leave one cell's modulus a fifth too high. The moduli are Voigt's averages, an upper bound. Neighbours are counted within 1.32 times the cation's usual distance to its three nearest anions, and their means are over the cations. The mean bond length averages each kind of bond's median. The formation energy is from the elements' crystals and molecules, whose runs had their own cutoff and k-meshes, with no correction. The electrons' responses are plain r²SCAN's. ε∞ is from our DFT code, by perturbation theory on a 3×3×3 mesh, with the cells as VASP had relaxed them. The ions' part of κ is VASP's, with Born charges from a finite field at one k-point. The spectrum is VASP's, of independent electrons on a 3×3×3 mesh, with the empty bands raised by HSE06's shift. Tauc's line is fitted where α is 30,000 to 200,000 per cm, and no gap is given where it ends well below the cells' lowest transitions. The index is at 633 nm, from our DFT code's ε∞, with that spectrum's dispersion.", "check_against_measurements": {"summary": "Against measurements on dense films and bulk glasses of oxides and oxynitrides, this method's mean error, and its root-mean-square error in a change, were: density 1% low and 5% (45 cases); Young's modulus 18% low and 21% (29 cases); index 1% high and 3% (34 cases); dielectric constant κ 3% low and 37% (76 cases); Tauc gap 13% low and 23% (31 cases, and 1 with no value). Over amorphous materials of all sorts, they were 1% high and 2% for 50 bond lengths, and 1% high and 13% for 53 coordination numbers. No formation energy or thermal conductivity was compared. Those cases had ε∞ from VASP's finite field at one k-point, so the index and κ with our DFT code's ε∞ haven't been compared with measurements.", "properties": {"density": {"bar": "met", "least_change_taken_as_resolved": "12%"}, "Young's modulus": {"bar": "missed, with an error in a change of 21% (23% among films), against a bar of 11% and 64% for predicting no change", "least_change_taken_as_resolved": "26%"}, "refractive index": {"bar": "missed, with an error in a change of 4.1% among films, against a bar of 3.5% and 19% for predicting no change", "least_change_taken_as_resolved": "7%"}, "dielectric constant κ": {"bar": "missed, with an error in a change of 37% (45% among films), against a bar of 15% and 90% for predicting no change", "least_change_taken_as_resolved": "57%"}, "mean bond length": {"bar": "missed, with an error in a change of 2.7% among films, against a bar of 2% and 22% for predicting no change", "least_change_taken_as_resolved": "4%"}, "mean coordination number": {"bar": "missed, with an error in a change of 13% (15% among films), against a bar of 10% and 69% for predicting no change", "least_change_taken_as_resolved": "17%"}}}, "atoms_in_the_cell": {"Ga": 6, "O": 58, "Sn": 15, "Zn": 19}, "density_g_per_cm3": 6.04, "youngs_modulus_gpa": 116.113, "mean_coordination": 5.1, "mean_bond_length_angstrom": 2.026, "formation_energy_ev_per_atom": -1.736, "static_dielectric_constant": 13.005, "refractive_index": 2.075, "bulk_modulus_gpa": 102.029, "shear_modulus_gpa": 44.307, "electronic_dielectric_constant": 4.113, "hse06_gap_between_levels_at_gamma_ev": 2.553, "failures": [], "structure_from_the_learned_potential": {"cubic_cell_side_angstrom": 10.659, "positions_angstrom": {"Ga": [[1.831, 8.074, 1.54], [4.594, 3.695, 8.928], [3.696, 5.76, 1.023], [5.135, 4.821, 3.886], [6.748, 7.351, 5.883], [4.284, 10.064, 1.95]], "O": [[1.12, 9.419, 2.654], [5.481, 10.505, 7.065], [5.348, 6.274, 5.105], [3.179, 9.19, 0.764], [8.221, 6.332, 5.354], [0.402, 5.326, 5.28], [3.119, 6.927, 2.509], [9.937, 6.004, 0.317], [8.438, 2.87, 8.932], [7.919, 8.715, 6.809], [2.974, 1.226, 7.129], [6.758, 3.983, 3.521], [5.89, 9.05, 1.928], [9.274, 3.592, 6.035], [1.005, 9.839, 5.959], [2.329, 4.38, 0.757], [2.78, 1.671, 10.026], [8.904, 0.678, 6.162], [10.372, 3.501, 0.275], [5.296, 5.666, 2.12], [7.342, 2.435, 1.157], [5.819, 7.561, 7.56], [7.718, 0.046, 9.546], [4.317, 3.371, 2.724], [5.538, 4.929, 7.979], [2.338, 6.807, 10.602], [6.845, 0.522, 3.813], [1.496, 4.175, 3.244], [7.915, 7.09, 2.451], [10.166, 10.229, 8.252], [10.454, 0.93, 0.503], [0.224, 8.566, 0.179], [1.364, 2.475, 5.331], [9.152, 9.383, 4.281], [0.507, 6.82, 2.392], [10.016, 1.782, 3.291], [2.595, 7.602, 5.117], [8.311, 5.784, 8.135], [8.635, 9.48, 1.225], [4.966, 6.84, 10.392], [6.04, 8.703, 4.753], [4.897, 1.046, 1.413], [2.307, 1.646, 2.455], [4.712, 3.956, 0.107], [7.367, 5.142, 10.495], [7.37, 8.069, 9.769], [0.106, 4.976, 8.333], [0.536, 2.065, 8.113], [10.551, 7.614, 6.916], [9.54, 4.378, 2.801], [3.554, 4.531, 4.986], [3.855, 9.825, 3.778], [5.395, 2.018, 8.928], [5.123, 9.7, 9.562], [4.601, 1.773, 4.779], [3.015, 6.937, 7.981], [2.981, 4.184, 8.164], [2.666, 9.618, 8.536]], "Sn": [[6.533, 6.308, 9.04], [10.548, 3.536, 4.405], [6.706, 9.339, 8.233], [9.713, 9.353, 6.248], [9.717, 5.799, 6.667], [3.511, 2.534, 1.033], [9.369, 2.115, 7.374], [9.561, 7.659, 1.444], [9.19, 4.69, 9.639], [2.962, 2.719, 4.117], [9.692, 10.043, 10.169], [5.318, 10.622, 5.053], [3.551, 8.173, 9.622], [4.039, 0.556, 8.614], [0.531, 4.911, 1.58]], "Zn": [[0.703, 0.554, 2.26], [1.346, 0.197, 7.58], [8.073, 5.43, 3.634], [4.281, 7.706, 4.066], [6.805, 9.677, 0.382], [1.907, 9.315, 4.344], [6.444, 4.214, 1.282], [6.08, 2.082, 2.885], [1.844, 5.618, 8.982], [7.019, 1.9, 9.985], [0.872, 2.144, 10.032], [9.197, 2.47, 1.602], [8.749, 0.658, 4.192], [1.824, 8.006, 6.865], [1.994, 5.96, 4.242], [4.135, 5.685, 6.728], [6.203, 7.195, 1.397], [2.052, 2.94, 7.108], [7.457, 9.032, 3.347]]}}, "structure_relaxed_by_dft": {"cubic_cell_side_angstrom": 10.63, "positions_angstrom": {"Ga": [[1.828, 8.038, 1.532], [4.584, 3.693, 8.893], [3.708, 5.723, 1.017], [5.122, 4.796, 3.887], [6.731, 7.327, 5.876], [4.256, 10.049, 1.946]], "O": [[1.086, 9.372, 2.646], [5.483, 10.494, 7.047], [5.341, 6.241, 5.104], [3.157, 9.173, 0.75], [8.209, 6.314, 5.338], [0.415, 5.302, 5.259], [3.11, 6.89, 2.517], [9.903, 6.008, 0.326], [8.399, 2.887, 8.906], [7.903, 8.677, 6.8], [2.979, 1.244, 7.091], [6.748, 3.947, 3.524], [5.857, 9.024, 1.922], [9.239, 3.594, 6.013], [1.001, 9.829, 5.936], [2.316, 4.356, 0.735], [2.774, 1.65, 9.996], [8.846, 0.668, 6.156], [10.344, 3.493, 0.266], [5.305, 5.663, 2.131], [7.325, 2.417, 1.163], [5.788, 7.556, 7.555], [7.699, 0.062, 9.508], [4.286, 3.383, 2.709], [5.536, 4.921, 7.945], [2.326, 6.788, 10.583], [6.834, 0.499, 3.801], [1.494, 4.138, 3.221], [7.893, 7.08, 2.457], [10.145, 10.165, 8.225], [10.418, 0.926, 0.491], [0.223, 8.536, 0.176], [1.345, 2.444, 5.314], [9.134, 9.337, 4.271], [0.505, 6.788, 2.411], [9.995, 1.77, 3.278], [2.604, 7.585, 5.113], [8.293, 5.789, 8.115], [8.607, 9.474, 1.237], [4.954, 6.82, 10.366], [6.01, 8.676, 4.745], [4.903, 1.049, 1.39], [2.313, 1.612, 2.439], [4.707, 3.96, 0.111], [7.346, 5.125, 10.477], [7.366, 8.053, 9.758], [0.108, 4.953, 8.306], [0.516, 2.057, 8.08], [10.535, 7.588, 6.896], [9.509, 4.362, 2.787], [3.532, 4.507, 4.992], [3.826, 9.817, 3.774], [5.378, 2.014, 8.904], [5.109, 9.675, 9.545], [4.606, 1.775, 4.742], [3.013, 6.914, 7.971], [2.965, 4.182, 8.144], [2.662, 9.59, 8.486]], "Sn": [[6.52, 6.294, 9.02], [10.514, 3.518, 4.386], [6.696, 9.319, 8.219], [9.691, 9.322, 6.236], [9.699, 5.783, 6.645], [3.505, 2.526, 1.024], [9.317, 2.119, 7.349], [9.544, 7.657, 1.473], [9.168, 4.693, 9.617], [2.946, 2.704, 4.104], [9.658, 10.005, 10.136], [5.304, 10.594, 5.04], [3.543, 8.151, 9.592], [4.03, 0.555, 8.578], [0.527, 4.896, 1.571]], "Zn": [[0.695, 0.538, 2.238], [1.337, 0.218, 7.551], [8.051, 5.413, 3.622], [4.283, 7.682, 4.053], [6.772, 9.695, 0.395], [1.901, 9.289, 4.332], [6.445, 4.205, 1.306], [6.08, 2.067, 2.879], [1.829, 5.601, 8.974], [6.996, 1.913, 9.962], [0.873, 2.141, 9.995], [9.18, 2.445, 1.583], [8.739, 0.644, 4.179], [1.836, 8.009, 6.859], [1.986, 5.957, 4.216], [4.104, 5.668, 6.705], [6.202, 7.183, 1.377], [2.027, 2.951, 7.084], [7.426, 9.013, 3.336]]}}, "run_times": ["r²SCAN response to a field in our DFT code, 4 runs (98 to 103 atoms): 28 to 36 s each on one H100."]}